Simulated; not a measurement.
{"step": "Ru(cymene)* → Ru* + cymene*", "abbreviations": {"cymene": "p-cymene, C10H14"}, "face": "Ru(10-11)", "about": "Part of a network of reactions for the thermal atomic layer deposition of Ru on itself. The slab was cut from the crystal at rev-vdW-DF2's lattice (a = 2.711, c = 4.276 Å), and is 6.5 Å thick, with its lowest 50% of atoms held. In rev-vdW-DF2 its surface energy is 10% above that of the lowest face that was tried, (0001). In rev-vdW-DF2's tests of this slab with Cl, CO and an adatom, a finer k-mesh than the energies' moved an energy of adsorption by up to 0.02 eV (1.0%), a wider cell (where the site was the same) by 0.008 eV (0.4%), and more held layers by 0.09 eV (4.8%), where the percentages are of those energies' mean size.", "method": "Plane-wave PAW DFT in our DFT code. rev-vdW-DF2 made the structures and vibrations, from starts that learned potentials proposed, and r²SCAN+rVV10, optB88-vdW and RPBE are single points on those structures. optB88-vdW is close kin to rev-vdW-DF2, so their agreement shows little, and RPBE has no dispersion, so it binds large fragments too weakly. A star marks what is adsorbed. Each fragment is alone in its cell on a clean face, where a film that grows is crowded and rough. Energies are electronic, with no zero-point energy unless they say so. The slab is Ru96, with its lowest 48 atoms held, in a cell of 1.59 nm² by 25 Å, with a dipole correction. Its k-mesh is 2×2 shifted for structures and 2×2 shifted for energies, which are extrapolated from a Gaussian smearing of 0.2 eV. Each energy had a search for lower electronic states. rev-vdW-DF2's also tested for a magnet, and the other methods have spin only where it found one. Wavenumbers are with the slab held still, so by the reduced mass the stretch of a bond to one of its atoms is too low, by up to about half where that atom is much the lighter. Reactants and products are each at their lowest found, and apart, from runs that aren't among those timed here. Atoms count as bonded within 1.22 times the sum of their covalent radii plus 0.1 Å, and hollows of different stacking aren't told apart.", "search": "The learned potential PET-MAD began 64 scans, and refined the lowest. Another learned potential climbed from 32 copies of the lowest tops. DFT tried 1 of the lowest paths, and a lower one may exist. Moves between sites and conformers are taken to be faster than the step. One calculator jumped between all these structures, which is the likely cause of any warning on its trajectory's energy.", "known_errors": ["Against 15 barriers of small molecules on Ru, Rh, Ir and NiAl, derived from measurements (three are those of functionals that match molecular beams, one of them RPBE), the mean absolute error was 0.41 eV (46% of the mean size) in rev-vdW-DF2, 0.50 (55%) in r²SCAN+rVV10, 0.35 (39%) in optB88-vdW and 0.16 (18%) in RPBE. On average rev-vdW-DF2 put the 7 from the gas 0.56 eV (77%) too low, the 5 splittings on the surface 0.29 eV (31%) too low and the 3 recombinations 0.28 eV (22%) too high. In rev-vdW-DF2, 29 differences between them of over 0.2 eV (0.87 on average) were 58% off, and 86% had the right sign. So rev-vdW-DF2 missed our pass mark (0.2 eV and 25%, with differences under 50% off and 85% right in sign). RPBE met it. Trends between faces are barely tested. No measured case had a halogen, a precursor or a large ligand, or was on Mo or a silicide.", "In all 26 whole reactions that were checked against tabulated enthalpies (of metal halides, carbonyls and RuO₄), all four methods put the way from the gaseous precursor to the film too far uphill, by a mean 1.6 to 1.9 eV a molecule (47% to 57% of the mean size). Their spread doesn't show this error, and how it's shared among the steps is unknown.", "A random 162 steps were searched again on PET-MAD alone, about three times as hard and from another seed. In rev-vdW-DF2 its top was over 0.1 eV lower (about 14% of a typical barrier) in 24, and that much higher in 11. Only 10 of the lower ones were converged saddles that lead to the products, and those were at most 0.5 eV lower.", "As a test of the program alone, VASP made r²SCAN+rVV10 single points on the same structures for 1099 steps of smaller fragments without spin. Its barriers differed from our DFT code's by a mean 0.004 eV (0.6% of their mean size), and by at most 0.03."], "outcome": "On the lowest proposed path DFT couldn't converge this step's saddle, so the barrier is only an estimate, which may be too high or too low. The top is no stationary point: DFT relaxed it with its reacting coordinates held where PET-MAD's path was highest, and with springs on any other bond within the adsorbate that was about to part. Its distances from the slab were held too, as a first relaxation slid away from that point or was otherwise unsound. ", "reaction_energy_eV": {"rev-vdW-DF2": -0.3, "r²SCAN+rVV10": -0.35, "optB88-vdW": -0.16, "RPBE": 0.36, "range": "0.71 eV, 243% of their mean size (0.19 eV without RPBE)", "signs": "differ, but only by RPBE's"}, "in_rev-vdW-DF2": {"apart": {"Ru(cymene)*": "Ru to 4 Ru", "Ru*": "Ru to 4 Ru", "cymene*": "C to 1 Ru (×6)"}, "at_the_top": {"bonds_to_the_slab_Å": {"Ru1–Ru(s)": [2.33, 2.45, 2.57, 2.7], "C24–Ru(s)": [2.38]}, "own_bonds_Å": {"C2–C6": 1.51, "C6–C7": 1.41, "Ru1–C9": 2.23, "C7–C9": 1.43, "Ru1–C11": 2.38, "C9–C11": 1.45, "C11–C12": 1.52, "C12–C14": 1.54, "C12–C18": 1.52, "C11–C22": 1.42, "C6–C24": 1.45, "C22–C24": 1.43}, "bader_charge_e": -0.09, "bader_charges_e": {"Ru1": 0.08, "C2": 0.02, "C6": -0.07, "C7": -0.04, "C9": -0.13, "C11": -0.08, "C12": 0.07, "C14": 0.03, "C18": 0.03, "C22": -0.05, "C24": -0.11}, "work_function_eV": {"clean": 5.2, "with_it": 4.08}, "d_band_centre_of_the_bonded_atoms_when_clean_eV": -1.38, "largest_move_of_a_slab_atom_Å": 0.13, "wavenumbers_cm-1": "41i 12i 39 58 81 95 112 127 144 165 190 206 211 235 257 271 309 314 374 412 425 475 505 587 635 659 669 723 766 832 855 862 891 934 942 964 980 1019 1050 1085 1104 1121 1142 1172 1241 1261 1290 1308 1323 1334 1334 1360 1366 1390 1401 1419 1429 1433 1444 1448 1474 2772 2793 2805 2900 2940 2973 2975 2996 2998 3008 3010 3017 3021 3079", "structure_Å": "Ru1 0.00 0.00 1.49; C2 2.53 4.59 2.81; H3 3.36 4.98 2.17; H4 2.93 4.59 3.84; H5 1.68 5.28 2.76; C6 2.15 3.18 2.43; C7 0.90 2.68 2.84; H8 0.11 3.39 3.11; C9 0.71 1.30 3.16; H10 -0.13 1.07 3.84; C11 1.79 0.36 3.02; C12 1.69 -0.98 3.75; H13 0.66 -1.38 3.59; C14 1.85 -0.75 5.26; H15 1.73 -1.69 5.82; H16 1.12 -0.02 5.65; H17 2.86 -0.35 5.48; C18 2.67 -2.05 3.28; H19 2.47 -3.00 3.79; H20 2.56 -2.24 2.19; H21 3.72 -1.78 3.47; C22 3.00 0.84 2.48; H23 3.89 0.19 2.47; C24 3.21 2.22 2.15; H25 4.24 2.58 2.18; Ru(s) 1.74 -0.02 -0.22; Ru(s) -0.01 -2.07 -0.24; Ru(s) -0.32 1.79 0.03; Ru(s) -2.08 -0.46 0.06; Ru(s) 3.45 2.10 -0.21"}}, "notes": ["Whatever has over nine atoms other than H is in a wider cell than the rest. Each energy is taken against its own cell's clean slab."], "run_times": ["a search for a fragment's poses with the learned potential PET-MAD (121 atoms): 1,361 s on 16 vCPUs (Intel Xeon).", "a search for a step's saddles with the learned potential PET-MAD (121 atoms): 5,107 s on 16 vCPUs (Intel Xeon).", "rev-vdW-DF2 search for a saddle and its ends in our DFT code, with the learned potential PET-MAD choosing the steps (121 atoms): 4,913 s on 16 vCPUs (AMD EPYC).", "rev-vdW-DF2 relaxation of a slab in our DFT code (96 atoms): 107 s on 16 vCPUs (Intel Xeon).", "rev-vdW-DF2 single point on a slab in our DFT code, with a search for lower electronic states, 3 runs (96 to 121 atoms): 45 to 1,203 s each on 16 vCPUs (AMD EPYC, Intel Xeon).", "r²SCAN+rVV10 single point on a slab in our DFT code, with a search for lower electronic states, 2 runs (96 to 121 atoms): 422 to 522 s each on 16 vCPUs (Intel Xeon).", "optB88-vdW single point on a slab in our DFT code, with a search for lower electronic states, 2 runs (96 to 121 atoms): 58 to 103 s each on 16 vCPUs (AMD EPYC).", "RPBE single point on a slab in our DFT code, with a search for lower electronic states, 2 runs (96 to 121 atoms): 39 to 124 s each on 16 vCPUs (AMD EPYC, Intel Xeon).", "searches for saddles and their ends with a learned potential, and not DFT (121 atoms): 44 s on one shared H100.", "rev-vdW-DF2 relaxation of a held top in our DFT code, with the learned potential PET-MAD choosing the steps (121 atoms): 233 s on 16 vCPUs (Intel Xeon).", "rev-vdW-DF2 force constants of an adsorbate by finite differences in our DFT code, 5 runs (121 atoms): 1,166 to 4,156 s each on 16 vCPUs (AMD EPYC, Intel Xeon)."]}